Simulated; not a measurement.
{"formula": "AgVP2Se6", "space_group": "P1", "property": "orbital make-up of the electronic states", "method": {"name": "r²SCAN+rVV10, with Löwdin's projections of the states", "program": "our DFT code", "known_error": "In our tests on 61 crystals, our DFT code and VASP agreed within 0.05 eV on a centre and 1 point on a share nine times in ten, but another choice of orbitals often changes a share by 10 to 60% of itself, and typically moves a centre by 0.1 eV, or by 0.3 for an early metal's d and 0.7 for a metal's p."}, "notes": ["Our DFT code projects the states on free atoms' orbitals, made orthogonal by Löwdin's method, and our own script averages over energy, so counts and shares are approximate.", "A shell's centre is the mean energy of the middle 80% of its filled states, over all its element's atoms, and its marks are the means around their 10% and 90% points. Its count includes its share of the bonds, so a formally empty shell has one too.", "Energies are from the valence-band top, and states are counted down to −12 eV, or −17 for V 3d, P 3p and Se 4p. A shell may have gaps between its marks, so its centre is a mean and needn't be a level. Weight in a distant band can pull a mark far out, and the centre too.", "The shares of the highest filled and the lowest empty state are means over any states that are degenerate with them. Those within 0.3 eV can differ, since a flatter band nearby can outweigh that state.", "The rest of the states lies in shells that aren't named, such as most elements' outer s, or in no orbital, as between the atoms. Most metals' empty p shells aren't projected on, so their neighbours' counts and shares take in part of that weight.", "These states are calculated without spin–orbit coupling, which would split Se 4p.", "The remaining notes are on the crystal's structure and ground state.", "Without a U, the gap in r²SCAN+rVV10 of a compound with moments on an open d shell can be several times too narrow.", "r²SCAN+rVV10 can choose the wrong magnetic order, or give one to a crystal that really has none."], "structure": {"cell": {"a": 6.316, "b": 6.317, "c": 7.021, "alpha": 81.93, "beta": 73.29, "gamma": 60.96}, "sites": [["Ag", "1a", 0, 0, 0], ["V", "1a", 0.6994, 0.7004, 0.9999], ["P", "1a", 0.3045, 0.3453, 0.1646], ["P", "1a", 0.3993, 0.3553, 0.8365], ["Se", "1a", 0.0801, 0.3854, 0.7495], ["Se", "1a", 0.307, 0.9991, 0.2554], ["Se", "1a", 0.4654, 0.6709, 0.7555], ["Se", "1a", 0.5928, 0.3883, 0.2456], ["Se", "1a", 0.7404, 0.0045, 0.7372], ["Se", "1a", 0.9215, 0.6569, 0.2596]], "relaxed_in": "r²SCAN+rVV10", "starting_structure": "a measured one from the Crystallography Open Database"}, "values": {"filled_shells": {"Ag 4d": {"electrons_per_atom": 9.9, "centre_eV": -3.46, "lower_mark_eV": -4.2, "upper_mark_eV": -1.8}, "V 3d": {"electrons_per_atom": 3.7, "centre_eV": -1.68, "lower_mark_eV": -4.5, "upper_mark_eV": -0.3}, "P 3p": {"electrons_per_atom": 3.0, "centre_eV": null, "lower_mark_eV": null, "upper_mark_eV": -2.7}, "Se 4p": {"electrons_per_atom": 4.4, "centre_eV": -3.08, "lower_mark_eV": -6.4, "upper_mark_eV": -0.9}}, "shares_within_0.3_eV_of_the_valence_band_top_percent": {"Se 4p": 50, "V 3d": 37, "Ag 4d": 8, "P 3p": 3, "the rest": 3}, "shares_within_0.3_eV_of_the_conduction_band_bottom_percent": {"V 3d": 69, "Se 4p": 25, "Ag 4d": 2, "P 3p": 2, "the rest": 3}, "shares_of_the_highest_filled_state_percent": {"Se 4p": 56, "V 3d": 30, "Ag 4d": 10, "P 3p": 2, "the rest": 3}, "shares_of_the_lowest_empty_state_percent": {"V 3d": 74, "Se 4p": 19, "Ag 4d": 2, "P 3p": 1, "the rest": 4}, "other_spins_edge_below_the_valence_band_top_eV": 0.14, "other_spins_edge_above_the_conduction_band_bottom_eV": 1.01, "top_and_bottom_have_opposite_spins": false}, "ground_state": {"method": "r²SCAN+rVV10", "program": "our DFT code", "energy_above_hull_meV_per_atom": 0, "magnetic_order": "ferromagnetic", "kind_of_order_is_decided_in_this_method": false}, "notes_on_the_results": {"notes": ["Part of P 3p lies far down, among the s bands, which pull its lower mark down to −13.7 eV, and can pull its centre too, which comes out at −6.93 eV, so neither is given as a value.", "The remaining notes are on the crystal's structure and ground state.", "The crystal's relaxation began in space group C2 with 10 atoms in the primitive cell, and didn't keep that symmetry."]}, "run_times": {"this_property": ["Our DFT code, r²SCAN+rVV10 single point with density of states (40 atoms, 75 k-points, 216-point k-mesh for the density of states, spin-polarised): 41 min on 16 vCPUs (AMD EPYC)."]}}